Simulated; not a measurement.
{"formula": "C10H11N3O3", "space_group": "P-1", "property": "orbital make-up of the electronic states", "method": {"name": "r²SCAN+rVV10, with Löwdin's projections of the states", "program": "our DFT code", "known_error": "In our tests on 61 crystals, our DFT code and VASP agreed within 0.05 eV on a centre and 1 point on a share nine times in ten, but another choice of orbitals often changes a share by 10 to 60% of itself, and typically moves a centre by 0.1 eV, or by 0.3 for an early metal's d and 0.7 for a metal's p."}, "notes": ["Our DFT code projects the states on free atoms' orbitals, made orthogonal by Löwdin's method, and our own script averages over energy, so counts and shares are approximate.", "A shell's centre is the mean energy of the middle 80% of its filled states, over all its element's atoms, and its marks are the means around their 10% and 90% points. Its count includes its share of the bonds, so a formally empty shell has one too.", "Energies are from the valence-band top, and states are counted down to −12 eV. A shell may have gaps between its marks, so its centre is a mean and needn't be a level. Weight in a distant band can pull a mark far out, and the centre too.", "The shares of the highest filled and the lowest empty state are means over any states that are degenerate with them. Those within 0.3 eV can differ, since a flatter band nearby can outweigh that state.", "The rest of the states lies in shells that aren't named, such as most elements' outer s, or in no orbital, as between the atoms.", "The remaining notes are on the crystal's structure and ground state.", "In a crystal of molecules, the gap in r²SCAN+rVV10 was typically 35 to 45% narrower than by G₀W₀ in our tests."], "caution": "Some of these results are doubtful; see the notes after them.", "structure": {"cell": {"a": 5.003, "b": 7.976, "c": 12.633, "alpha": 90.52, "beta": 97.65, "gamma": 104.51}, "sites": [["C", "2i", 0.0103, 0.2836, 0.0637], ["C", "2i", 0.0576, 0.431, 0.2648], ["C", "2i", 0.1749, 0.7067, 0.7764], ["C", "2i", 0.1982, 0.6277, 0.6121], ["C", "2i", 0.2061, 0.7832, 0.8776], ["C", "2i", 0.2006, 0.1965, 0.5912], ["C", "2i", 0.242, 0.4199, 0.1017], ["C", "2i", 0.2673, 0.4957, 0.2022], ["C", "2i", 0.4193, 0.1182, 0.309], ["C", "2i", 0.5017, 0.0529, 0.6862], ["H", "2i", 0.0242, 0.1741, 0.5277], ["H", "2i", 0.1335, 0.2247, 0.6671], ["H", "2i", 0.2768, 0.628, 0.5363], ["H", "2i", 0.2673, 0.1164, 0.2383], ["H", "2i", 0.3808, 0.8886, 0.91], ["H", "2i", 0.4191, 0.0791, 0.7593], ["H", "2i", 0.3116, 0.8422, 0.3197], ["H", "2i", 0.3291, 0.1409, 0.3801], ["H", "2i", 0.4033, 0.4635, 0.0525], ["H", "2i", 0.3644, 0.3091, 0.574], ["H", "2i", 0.4479, 0.5995, 0.2316], ["O", "2i", 0.1907, 0.2644, 0.9064], ["O", "2i", 0.2012, 0.9155, 0.0748], ["O", "2i", 0.2974, 0.0441, 0.5963], ["N", "2i", 0.0007, 0.7937, 0.0416], ["N", "2i", 0.037, 0.4772, 0.3675], ["N", "2i", 0.336, 0.7391, 0.6949]], "relaxed_in": "r²SCAN+rVV10", "starting_structure": "a measured one from the Crystallography Open Database"}, "values": {"filled_shells": {"C 2p": {"electrons_per_atom": 2.7, "centre_eV": -4.91, "lower_mark_eV": -9.1, "upper_mark_eV": -1.0}, "H 1s": {"electrons_per_atom": 0.7, "centre_eV": -5.57, "lower_mark_eV": -10.6, "upper_mark_eV": -2.0}, "O 2p": {"electrons_per_atom": 4.4, "centre_eV": -3.41, "lower_mark_eV": -8.2, "upper_mark_eV": -0.7}, "N 2p": {"electrons_per_atom": 2.9, "centre_eV": -5.05, "lower_mark_eV": -9.4, "upper_mark_eV": -0.7}}, "shares_within_0.3_eV_of_the_valence_band_top_percent": {"C 2p": 42, "O 2p": 29, "N 2p": 19, "H 1s": 9, "the rest": 1}, "shares_within_0.3_eV_of_the_conduction_band_bottom_percent": {"O 2p": 40, "C 2p": 29, "N 2p": 27, "the rest": 3}, "shares_of_the_highest_filled_state_percent": {"O 2p": 40, "C 2p": 28, "N 2p": 19, "H 1s": 12, "the rest": 2}, "shares_of_the_lowest_empty_state_percent": {"O 2p": 40, "C 2p": 29, "N 2p": 27, "the rest": 3}}, "ground_state": {"method": "r²SCAN+rVV10", "program": "our DFT code", "energy_above_hull_meV_per_atom": 336, "magnetic_order": "none"}, "notes_on_the_results": {"notes": ["What a shell has below the lowest energy that is counted, as in the 2s bands of N, O and F, is left out, so its count can be short. That limit may run through a band here, so the marks and centres of H 1s may depend on it.", "The remaining notes are on the crystal's structure and ground state.", "Its volume ends 8% smaller than in the measured structure from which it began. The calculation leaves out thermal and zero-point expansion."]}, "run_times": {"this_property": ["Our DFT code, r²SCAN+rVV10 single point with density of states (54 atoms, 72 k-points, 420-point k-mesh for the density of states): 3.5 min on 16 vCPUs (Intel Xeon)."]}}